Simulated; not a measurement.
{"formula": "Ca3PdSb3", "space_group": "C2/m", "property": "Bader charges", "method": {"name": "r²SCAN+rVV10, with Bader's analysis of the density", "program": "our DFT code", "known_error": "In our tests on over 100 crystals, our DFT code's and VASP's mean charges of an element differed by 0.01 e in the median, and by about 0.3 e at most, in perchlorates, where our DFT code's match a calculation with all the electrons."}, "notes": ["Sites are numbered by element in the order of the structure's list, and are given only where an element's atoms differ by 0.05 e or more.", "A Bader charge is not an oxidation state: in a salt it's usually smaller, and in an alloy it also counts how the atoms share the space.", "Our own script averages the atoms' charges, and gives any maximum of the density on a bond between two like atoms of a non-metal or metalloid to those atoms.", "Electrons between the atoms, as in an electride, count as an atom's unless the density has a maximum there.", "The values leave out spin–orbit coupling."], "structure": {"cell": {"a": 11.522, "b": 4.537, "c": 14.843, "beta": 106.55}, "sites": [["Ca", "4i", 0.0438, 0, 0.3898], ["Ca", "4i", 0.0707, 0, 0.9148], ["Ca", "4i", 0.2569, 0, 0.2309], ["Pd", "4i", 0.2609, 0, 0.602], ["Sb", "4i", 0.3421, 0, 0.9204], ["Sb", "4i", 0.3629, 0, 0.4498], ["Sb", "4i", 0.4531, 0, 0.759]], "relaxed_in": "r²SCAN+rVV10", "starting_structure": "a calculated one from the Alexandria database"}, "values": {"mean_charges_e": {"Ca": 1.38, "Pd": -0.78, "Sb": -1.12}, "charges_of_unlike_sites_e": {"Sb1": -1.45, "Sb2": -0.66, "Sb3": -1.25}, "mean_basin_volumes_Å3": {"Ca": 14.9, "Pd": 24.6, "Sb": 38.8}}, "ground_state": {"method": "r²SCAN+rVV10", "program": "our DFT code", "energy_above_hull_meV_per_atom": 66, "magnetic_order": "none"}, "run_times": {"this_property": ["Our DFT code, r²SCAN+rVV10 single point with Bader charges (14 atoms, 288 k-points): 43 s on 16 vCPUs (Intel Xeon)."]}}